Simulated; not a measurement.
{"what": "Modifying a surface, as before an etch: O replaced by 2 F, on bare hexagonal La₂O₃(0001)", "coverage": "7 exchanges in the cell, which is 5.8 per nm², or 7/9 for each (1×1) cell of the unreconstructed face", "series": "The coverage changes, through 1, 2, 4, 7 and 9 in the cell.", "method": "Plane-wave PAW DFT in our DFT code, with a smooth cutoff centred on 570 eV, a Γ-centred 2×2 mesh, a dipole correction, and Gaussian smearing of 0.02 eV, extrapolated to zero. Slabs and gases were relaxed in r²SCAN+rVV10. RPBE, rev-vdW-DF2 and HSE06 are single points on the r²SCAN+rVV10 structures and lattice, and of those only rev-vdW-DF2 has dispersion. The cell keeps the untreated lattice, so a modified layer can be strained. Energies have no zero-point, thermal or spin–orbit terms, and none is a barrier. Each slab's energy had a search for lower electronic states, spin-polarised ones included (a lighter one in HSE06). Each gas is the lowest of a few shapes, in each functional's own lowest spin, which needn't be the measured ground state.", "starting_surface": "La₃₆O₅₄, over 120.3 Å². The slab was cut from the bulk crystal, with 2 layers of five planes, of which the lowest is held. Its back is bare and relaxed.", "search": "Basin hopping with short anneals, on the learned potentials PET-MAD-XS and PET-MAD-S (1.6), which have no spin, tried 16,771 structures, with the added atoms on the surface, in its bonds and beneath it. From the lowest, 200 more were tried on another learned potential. The lowest structures at a neighbouring coverage (after a further search) and with other added elements were also tried here, first on a learned potential. The structure shown was missed by this coverage's own search, and found by a further search from a neighbouring coverage's lowest. The surface's own atoms could move, but none was added or lost beyond the exchange, which fixes only the net composition. A structure didn't count if a molecule had come off, if two like added atoms had bonded, if one lay among the held atoms, or if it stood over 6 Å above the starting top. DFT calculated 21 of them and relaxed 16, with PET-MAD-S choosing the optimiser's steps. The lowest in this cell needn't be the real surface's form, nor one that it can reach.", "known_errors": "This surface's values haven't been checked against measurements. On elemental metals, r²SCAN+rVV10 overbound 14 measured adatoms by a mean 12% of their bonds (0.41 eV), and RPBE erred by 5%. Against nine measured enthalpies of reactions among main-group gases, the bare electronic energies were off by a mean 2% (0.16 eV) in r²SCAN+rVV10, 8% in RPBE, 5% in rev-vdW-DF2 and 2% in HSE06. Against four of tungsten's fluorides, which also lack spin–orbit coupling, r²SCAN+rVV10 overbound by a mean 7% (0.9 eV). Removal energies haven't been checked against measurements, and aren't etch rates. They can jump by several eV between coverages, with how well the hole heals. Of about 1,600 whose remaining atoms another calculation also reached, a fifth were over 10% lower with the rest in its lowest known form. RPBE's removal energies can be far below the others'. In one test each on Si, TiN and HfO₂, relaxing the slabs in RPBE at its own volume raised them by 1, 5 and 19% (up to 0.65 eV), which closed under a fifth of that difference. A second search, twice as hard and from another seed, ended over 0.05 eV a cell above or below the first in 3 of 78 plain overlayers, and in 33 of 76 rebuilt layers. Those 33 differed by a median 3% of the mean reaction energy (0.04 eV), and four by over 10%. On the same structures and one k-point, VASP differed from our DFT code by a mean 0.7% in both 173 reaction energies (0.01 eV) and 100 removal energies (0.03 eV). Lower structures can still have been missed. A rebuilt layer's shift of levels depends on the structure that its search ended in, which all the methods share. In 76 such layers a second search moved it by a mean 22% (0.24 eV) in r²SCAN+rVV10, and by up to 2 eV, with a change of sign. It moved 78 plain overlayers' shifts by a mean 4%, and seven of those by 0.05 to 0.5 eV.", "doubts": ["Some of these results are doubtful; see the notes after them."], "lowest_structure_in_r²SCAN+rVV10": "Back bonds broken in the cell, besides those of the atoms that were exchanged: 25. Added atoms that lie beneath a neighbour: 5. Atoms other than H, N, O, S and halogens that lie over 1.2 Å from the starting places that they best match: 9 La (up to 2.4 Å). With so many moved, another matching of the atoms could give far fewer broken and new bonds. New bonds among the surface's own atoms: 10 La–O.", "reaction_energies_eV (negative is downhill)": [{"reaction": "O(surface) + 2 HF(g) → 2 F(surface) + H₂O(g)", "mean_from_the_starting_surface": {"r²SCAN+rVV10": -3.4, "RPBE": -2.89, "rev-vdW-DF2": -3.12, "HSE06": -3.3}, "methods_on_its_sign": "they agree", "mean_from_4_to_7_in_the_cell": {"r²SCAN+rVV10": -3.7, "RPBE": -2.75, "rev-vdW-DF2": -3.31, "HSE06": -3.34}}, {"reaction": "O(surface) + F₂(g) → 2 F(surface) + 1/2 O₂(g)", "mean_from_the_starting_surface": {"r²SCAN+rVV10": -6.54, "RPBE": -5.92, "rev-vdW-DF2": -6.11, "HSE06": -6.5}, "methods_on_its_sign": "they agree"}], "taking_off_an_atom": {"about": "The energy to take one atom of the surface into the gas, alone or with ligands from within 5 Å. PET-MAD-S ranked up to 12 unlike atoms that have enough within that reach, mostly with only their own and the nearest others, and DFT relaxed what the easiest of those left behind. That had no further search, so each value is an upper bound on its reaction's energy in this cell. A lone atom was taken from a modified site. Bonds and moves are net changes, since a like atom can drop into the hole. Only these products were tried.", "from_this_surface": [{"leaves_as": "LaF₃(g)", "its_unpaired_electrons_in_r²SCAN+rVV10": 0, "energy_eV": {"r²SCAN+rVV10": 7.6, "RPBE": 4.85, "rev-vdW-DF2": 6.81, "HSE06": 6.35}, "methods_on_the_sign": "they agree", "bonds_cut": {"La–O": 3, "La–F": 8}, "its_ligands": "It had 3 of its 3 ligands already.", "atoms_tried": 8, "largest_move_of_the_rest_Å": 0.54}]}, "the_modified_layer": {"about": "All in r²SCAN+rVV10, as means over each group. For the surface's own atoms, two numbers are the values before and after the modification. Bonds are judged by distance. A back bond joins two of the starting surface's atoms, other than H and terminal groups, and counts as broken once it's 25% longer or another atom has gone into it. ICOHP (more negative for a stronger covalent bond, and not a bond energy) and the bond order ICOBI come from our DFT code's own, still provisional projection, and compare only between bonds of the same elements. Bader's charges are left out where their basins are in doubt. Löwdin's depend on the projection, and show only trends.", "added_atoms": [{"atoms": "9 F, bonded to 3 La", "height_over_those_Å": 1.12, "Bader_charge_e": -0.83, "Löwdin_charge_e": -0.5, "F–La": {"length_Å": 2.535, "range_Å": [2.47, 2.64], "ICOHP_eV": -2.41, "ICOBI": 0.28}}, {"atoms": "5 F, bonded to 4 La, with at least one of those over 0.6 Å above it", "height_over_those_Å": 0.13, "Bader_charge_e": -0.82, "Löwdin_charge_e": -0.4, "F–La": {"length_Å": 2.486, "range_Å": [2.37, 2.56], "ICOHP_eV": -2.36, "ICOBI": 0.25}}], "lowest_and_highest_added_atom_over_the_starting_top_Å": [-4.24, 1.18], "mean_distance_to_the_nearest_like_added_atom_Å": {"F": 3.6}, "the_surface's_atoms": [{"atoms": "2 La, bonded to 1 F of the added atoms", "rise_Å": 0.02, "Bader_charge_e": [2.08, 2.11], "change_of_Löwdin_charge_e": 0.02, "back_bonds_an_atom": {"before": 7.0, "kept": 6.0, "broken": 0.5, "lost_in_the_exchange": 0.5}, "kept_back_bonds": {"to": "O", "length_Å": [2.512, 2.482], "ICOHP_eV": [-3.15, -3.33], "ICOBI": [0.446, 0.469]}}, {"atoms": "4 La, bonded to 2 F of the added atoms", "rise_Å": 0.04, "Bader_charge_e": [2.08, 2.14], "change_of_Löwdin_charge_e": 0.05, "back_bonds_an_atom": {"before": 7.0, "kept": 5.0, "broken": 1.8, "lost_in_the_exchange": 0.2, "new": {"O": 0.5}}, "kept_back_bonds": {"to": "O", "length_Å": [2.464, 2.423], "ICOHP_eV": [-3.39, -3.61], "ICOBI": [0.475, 0.498]}}, {"atoms": "7 La, bonded to 3 F of the added atoms", "rise_Å": 0.37, "Bader_charge_e": [2.09, 2.17], "change_of_Löwdin_charge_e": 0.07, "back_bonds_an_atom": {"before": 6.3, "kept": 3.1, "broken": 1.3, "lost_in_the_exchange": 1.9, "new": {"O": 0.9}}, "kept_back_bonds": {"to": "O", "length_Å": [2.594, 2.39], "ICOHP_eV": [-2.69, -3.95], "ICOBI": [0.405, 0.568]}}, {"atoms": "4 La, bonded to 4 F of the added atoms", "rise_Å": 0.48, "Bader_charge_e": [2.09, 2.22], "change_of_Löwdin_charge_e": 0.12, "back_bonds_an_atom": {"before": 6.0, "kept": 2.5, "broken": 1.8, "lost_in_the_exchange": 1.8, "new": {"O": 0.5}}, "kept_back_bonds": {"to": "O", "length_Å": [2.572, 2.39], "ICOHP_eV": [-2.98, -4.01], "ICOBI": [0.46, 0.583]}}], "broken_back_bonds_in_the_cell": 25}, "levels_eV": {"about": "The edges are the highest filled and lowest empty levels on the mesh, from the vacuum over the top face. The whole slab's are often states of its untreated back, so the upper half's take only levels with a third or more of their weight above about the starting slab's middle, and can jump by 1 eV or more as a level crosses that share. They are a thin slab's, which may be surface states, and aren't the bulk's ionisation energy or electron affinity.", "edges": {"r²SCAN+rVV10": {"before": {"whole_slab": [-5.77, -1.34], "upper_half": [-5.77, -1.35]}, "after": {"whole_slab": [-5.47, -1.65], "upper_half": [-5.92, -1.65]}}, "HSE06": {"before": {"whole_slab": [-6.39, -1.05], "upper_half": [-6.39, -1.05]}, "after": {"whole_slab": [-6.07, -1.22], "upper_half": [-6.45, -1.22]}}}, "rise_of_the_vacuum_level_over_the_held_atoms'_potential": {"r²SCAN+rVV10": -0.32, "RPBE": -0.21, "rev-vdW-DF2": -0.3, "HSE06": -0.34}}, "other_structures": {"others_that_r²SCAN+rVV10_relaxed_to_within_0.01_to_0.2_eV_a_cell": 9, "some_with_other_sites_or_bonds (which needn't be the next lowest)": [{"r²SCAN+rVV10_energy_above_this_one_eV_a_cell": 0.01, "added_atoms": "9 F bonded to 3 La; 5 F bonded to 4 La, with at least one of those over 0.6 Å above it. Broken bonds of the surface's own: 20. New ones: 4."}, {"r²SCAN+rVV10_energy_above_this_one_eV_a_cell": 0.4, "added_atoms": "8 F bonded to 4 La, with at least one of those over 0.6 Å above it; 6 F bonded to 3 La. Broken bonds of the surface's own: 19. New ones: 9."}]}, "structure": {"about": "Relaxed in r²SCAN+rVV10, in Cartesian Å, and without its 27 deepest atoms.", "cell": [[11.786, 0.0, 0.0], [-5.893, 10.207, 0.0], [0.0, 0.0, 30.0]], "added": ["F 9.81 1.21 13.46", "F 1.99 1.16 13.31", "F 2.03 7.90 13.30", "F 5.85 1.14 13.29", "F 0.00 4.44 13.29", "F 5.82 7.90 13.22", "F 7.87 4.45 13.20", "F 3.90 4.54 13.19", "F -1.98 8.00 13.13", "F -0.04 6.82 9.77", "F 9.81 3.42 9.77", "F 2.01 3.43 9.71", "F 5.84 3.42 9.71", "F 3.92 4.48 8.03"], "others": ["La 11.77 0.01 12.38", "La 7.87 0.00 12.37", "La 0.01 6.80 12.18", "La 9.82 3.38 12.14", "La 1.96 3.38 12.13", "La 5.88 3.38 12.13", "La 7.85 6.80 12.00", "La 3.92 0.01 11.99", "La 3.92 6.79 11.96", "O -1.89 5.61 11.50", "O 5.90 5.60 11.43", "O 1.87 5.63 11.42", "O 3.92 2.30 11.40", "O 0.22 9.11 11.39", "O -4.15 9.20 11.37", "O 0.00 2.13 11.36", "O 7.85 2.11 11.35", "O 3.92 9.30 11.32", "O -3.90 6.80 9.75", "O -1.95 10.17 9.75", "O 3.91 6.75 9.70", "La 5.97 5.79 8.83", "La 3.92 2.08 8.79", "La 1.94 5.76 8.79", "La -3.84 9.01 8.75", "La -2.03 5.69 8.72", "La -0.09 9.08 8.71", "La 3.92 8.96 8.71", "La -0.01 2.32 8.68", "La 7.86 2.31 8.68", "O 9.82 1.09 8.14", "O 1.88 1.12 8.07", "O 1.93 8.00 8.06", "O 5.96 1.12 8.05", "O 0.01 4.53 8.04", "O 5.88 8.04 8.04", "O 7.85 4.49 8.01", "O -1.93 7.92 7.97", "O 0.00 2.27 6.24", "O -1.97 5.67 6.24", "O -3.93 9.07 6.24", "O 3.92 2.27 6.24", "O 1.96 5.67 6.24", "O 0.00 9.07 6.24", "O 7.85 2.27 6.24", "O 5.89 5.67 6.24", "O 3.92 9.07 6.24", "La 1.96 1.13 5.59", "La 0.00 4.53 5.59", "La -1.97 7.94 5.59", "La 5.89 1.13 5.59", "La 3.92 4.53 5.59", "La 1.96 7.94 5.59", "La 9.82 1.13 5.59", "La 7.85 4.53 5.59", "La 5.89 7.94 5.59"]}, "notes_on_the_results": {"doubts": ["An added atom is bonded to a held one, so the slab is thin for this layer."]}, "run_times": ["r²SCAN+rVV10 relaxation of the starting surface in our DFT code, with other functionals' single points (90 atoms): 2,592 s on 16 vCPUs (Intel Xeon).", "r²SCAN+rVV10 relaxations of a gas in our DFT code, with other functionals' single points, 5 runs (2 to 4 atoms): 143 to 1,851 s each on 8 vCPUs (AMD EPYC, Intel Xeon).", "relaxations with the treatment undone, on the learned potential PET-MAD-S (1.6): 156 s on 16 vCPUs (AMD EPYC 9755).", "HSE06 single points in our DFT code, from r²SCAN+rVV10's states, 2 runs (90 to 97 atoms): 48 to 87 s each on one H100.", "basin hopping on the learned potentials PET-MAD-XS and PET-MAD-S (1.6), 3 runs (97 atoms): 2,561 to 3,636 s each on 16 vCPUs (AMD EPYC, Intel Xeon).", "random changes to structures, with no calculation: 7 s on 4 vCPUs (Intel Xeon).", "relaxations with a learned potential, and not DFT, 4 runs (97 atoms): 2 to 10 s each on one shared H100.", "r²SCAN+rVV10 relaxations of a coverage's candidates in our DFT code, with other functionals' single points, 2 runs (97 atoms): 1,940 to 2,868 s each on 16 vCPUs (Intel Xeon, Intel Xeon Platinum 8259CL).", "r²SCAN+rVV10 relaxations of the surfaces that products leave behind, in our DFT code, with other functionals' single points (93 atoms): 1,953 s on 16 vCPUs (Intel Xeon 6975P-C)."]}